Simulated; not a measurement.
{"formula": "Y3Sc2Mg", "space_group": "P4/mmm", "property": "a calculation that gave no result", "of": {"calculation": "magnetocrystalline anisotropy", "settings": {"functional": "r2SCAN", "self-consistent": false}}, "method": {"name": "magnetocrystalline anisotropy, for the crystal as relaxed in r²SCAN", "program": "dft"}, "notes": ["The remaining notes are on the crystal's structure and ground state.", "r²SCAN can give a metal moments that are too large, or that the real one lacks, and can choose the wrong order."], "caution": "The crystal's structure or ground state is in some doubt; see the notes after the results.", "structure": {"cell": {"a": 3.662, "c": 12.854}, "sites": [["Y", "1a", 0, 0, 0], ["Y", "2g", 0, 0, 0.3357], ["Sc", "2h", 0.5, 0.5, 0.1706], ["Mg", "1d", 0.5, 0.5, 0.5]], "relaxed_in": "r²SCAN", "starting_structure": "a calculated one from the Alexandria database"}, "ground_state": {"method": "r²SCAN", "program": "dft", "energy_above_hull_meV_per_atom": 54, "magnetic_order": "ferrimagnetic", "kind_of_order_is_decided_in_this_method": false}, "notes_on_the_results": {"notes": ["The anisotropy is not settled, since the spins' response to spin–orbit coupling could not be solved.", "The remaining notes are on the crystal's structure and ground state.", "The magnetic order is undecided, since the lowest states are too close to rank with confidence."]}, "run_times": {"this_calculation": ["r²SCAN single point with force-theorem magnetic anisotropy, stopped by an error (6 atoms, 200 k-points, spin-polarised): 37 s on 16 vCPUs (Intel Xeon)."]}}